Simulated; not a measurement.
{"formula": "SrTa4O11", "space_group": "P6_322", "property": "vacancy", "of": {"defect": "O vacancy", "site": ["O", "4f", "1/3", "2/3", 0.0342], "charge": 0}, "method": {"name": "r²SCAN supercell, relaxed in a fixed cell", "program": "dft", "known_error": "In 25 pure metals the vacancy's energy was 0.3 eV from the measured one on average and up to 1.1 eV off, and O's in twelve oxides 0.8 eV and up to 1.9; no alloy or metallic compound was checked, and of magnetic compounds only two oxides, whose O vacancies were 0.3 and 0.9 eV too high."}, "notes": ["It is in a supercell of 96 atoms that repeats every 10.8 Å.", "In the compound the chemical potential of O is at most its element's, and wherever it is lower, the vacancy costs less by as much.", "Only the neutral defect was calculated, though in a crystal with a gap a charged one may cost less.", "An element's sites are numbered in the order in which the structure lists them.", "The values leave out spin–orbit coupling.", "The remaining notes are on the crystal's structure and ground state.", "In a wide-gap oxide of Ti, V, Nb, Ta, Mo or W, the gap in r²SCAN is typically 0 to 15% below the measured edge of absorption, by our tests.", "With spin–orbit coupling a gap in r²SCAN is usually too narrow, so it needn't be nearer the real one than the gap without."], "structure": {"cell": {"a": 6.263, "c": 12.356}, "sites": [["Sr", "2c", "1/3", "2/3", 0.25], ["Ta", "2d", "1/3", "2/3", 0.75], ["Ta", "6g", 0.6433, 0, 0], ["O", "4f", "1/3", "2/3", 0.0342], ["O", "6g", 0.2448, 0, 0], ["O", "12i", 0.0624, 0.4343, 0.6542]], "relaxed_in": "r²SCAN", "starting_structure": "a measured one from the Crystallography Open Database"}, "values": {"formation_energy_with_its_atom_put_in_its_element_eV": 5.25, "the_same_with_no_atom_moved_eV": 5.98, "element_as": "O₂ molecules", "change_of_net_moment_muB": 0.0}, "ground_state": {"method": "r²SCAN", "program": "dft", "energy_above_hull_meV_per_atom": 0, "magnetic_order": "none"}, "notes_on_the_results": {"notes": ["Of the sites that DFT relaxed, the cheapest is O1.", "Relaxing moves the nearest atoms: 3 Ta by 0.06 Å inwards on average; 3 O by 0.22 Å inwards on average.", "The crystal's gap in r²SCAN is 4.05 eV, and the vacancy leaves 2.0 electrons in it, about 2.4 eV above the valence band.", "A learned potential (PET-OMat) gave DFT its first guesses. It also pushed the atoms around this vacancy to look for other minima, and the lowest that it reached in that way led DFT to a higher form. Also relaxed: O2 from its first guess, 0.60 eV higher (its largest move is O's 0.17 Å and its highest filled level lies about 3.0 eV above the valence band); O3, 1.53 eV higher (its largest move is O's 0.12 Å and its highest filled level lies about 3.1 eV above the valence band); O2 from a pushed guess, 1.81 eV higher (its largest move is O's 1.11 Å, its tightest new contact is O–Ta at 2.07 Å and its highest filled level lies about 3.9 eV above the valence band); O1 from a pushed guess, 1.81 eV higher."]}, "run_times": {"this_property": ["The learned potential PET-OMat, relaxations of a supercell with a vacancy (95 atoms, 3 defect positions): 1.7 min on 16 vCPUs (Intel Xeon).", "r²SCAN relaxation in a fixed cell, 8 runs (2×2×2 k-mesh): from 2.6 min (96 atoms, 5 steps) to 17 min (95 atoms, 16 steps) on 16 vCPUs, summing to 71 min.", "r²SCAN single point, 14 runs (95 atoms): from 22 s (2×2×2 k-mesh) to 7.3 min (2×2×2 k-mesh, spin-polarised) on 16 vCPUs, summing to 43 min.", "r²SCAN single point, 2 runs (32 atoms): 13 s (24 k-points) and 20 s (81 k-points) on 4 vCPUs (AMD EPYC).", "Together these used 31 vCPU-hours.", "Its runs, timed or not, include those on the perfect crystal, but not any shared ones behind its element's energy."]}}